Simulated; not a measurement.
{"formula": "NaCuS2", "space_group": "Pnnm", "property": "band gap", "method": {"name": "HSE06, without phonons or spin–orbit coupling, but for the values that name the coupling", "program": "dft", "known_error": "In our tests on 80 compounds of Cu or Ag, HSE06 missed the measured gap by 0.35 eV on average, and was usually too narrow."}, "notes": ["HSE06's band edges were sought on its k-mesh, at points where the ground state's bands lie at or near their edges, and where its own levels pointed to a narrower gap. So a place that symmetry doesn't fix is usually taken from those bands, and is only rough.", "Coordinates of k are in the reciprocal axes of the conventional cell."], "values": {"band_gap_eV": 1.4, "gap_type": "indirect", "valence_top_at": "Γ", "conduction_bottom_at": "near k = (0.37, 0.03, 0.22)", "least_direct_gap_eV": 1.9, "least_direct_gap_at": "near k = (0.33, 0, 0.17)", "band_gap_with_spin_orbit_eV": 1.39}, "structure": {"cell": {"a": 6.561, "b": 7.166, "c": 3.35}, "sites": [["Na", "2a", 0, 0, 0], ["Cu", "2d", 0, 0.5, 0.5], ["S", "4g", 0.1666, 0.3673, 0]], "relaxed_in": "r²SCAN", "starting_structure": "a calculated one from the Alexandria database"}, "ground_state": {"method": "r²SCAN", "program": "dft", "energy_above_hull_meV_per_atom": 33, "band_gap_eV": 1.01, "magnetic_order": "none"}, "notes_on_the_results": {"notes": ["The gap with spin–orbit coupling is HSE06's, less the 0.01 eV that the coupling takes from the gap in r²SCAN on this structure."]}, "run_times": {"this_property": ["HSE06 single point with band energies (8 atoms, 108 k-points, bands at 8 k-points): 28 s on 16 vCPUs (Intel Xeon).", "r²SCAN+SOC single point with band energies (8 atoms, 60 k-points, with a search for the band edges over many further k-points): 8 s on 16 vCPUs (Intel Xeon).", "Together these used 9.6 vCPU-minutes.", "Of these, the runs added for a study of the band edges with spin–orbit coupling (methods run: r²SCAN+SOC) used 2.1 vCPU-minutes.", "A calculation may also rest on runs that weren't added for it."]}}